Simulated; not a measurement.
{"formula": "Mg3Zn2Al", "space_group": "Fd-3m", "property": "optical response and colour of a metal", "method": {"name": "r²SCAN", "program": "dft", "known_error": "In our tests on 21 metals, its reflectance near 633 nm missed the measured one by 4 percentage points in the median, but by 19 to 28 in copper, TiN and AuAl₂, and in an earlier test by 38 in VN."}, "notes": ["The spectrum is that of independent particles, without local fields or spin–orbit coupling. The free electrons' damping isn't calculated, but taken as 0.1 eV. The transitions between bands are smeared by 0.1 eV, and their lifetimes, which would smooth peaks and dips, are left out.", "A reflectance is a flat surface's at normal incidence, and the colour is that of its mirror reflection in daylight. They and ε are means over polarisations. The film is free-standing and has that mean ε, and the sunlight is AM1.5G. The sphere is far smaller than the wavelength, and a value for a range is a mean over photon energy.", "The lowest plasmon is taken as the first energy at which ε₁ rises through zero with an ε₂ under 2, or under 5 if that zero is sharp. The strongest peak of energy loss can lie far higher. Over 8 eV ε₁ often grazes zero, so the plasmon can be many eV wide, and another zero could have counted. Its energy hasn't been tested against measurement."], "structure": {"origin_choice": 2, "cell": {"a": 12.042}, "sites": [["Mg", "48f", 0.432, 0.125, 0.125], ["Zn", "32e", 0.2098, 0.2098, 0.2098], ["Al", "16c", 0, 0, 0]], "relaxed_in": "r²SCAN", "starting_structure": "a guess, made by putting other elements into another crystal's structure, and relaxing or resizing it with learned potentials"}, "values": {"unscreened_plasma_energy_of_free_electrons_eV": 4.83, "lowest_plasmon_eV": 12.28, "interband_onset_eV": null, "reflectance_percent": {"450 nm": 81, "550 nm": 79, "633 nm": 80, "650 nm": 79}, "permittivity_at_633_nm": {"ε1": -29, "ε2": 27}, "interband_ε2": {"0.5 eV": 193, "0.75 eV": 95, "1 eV": 69, "1.25 eV": 55, "1.5 eV": 45, "2 eV": 25, "3 eV": 8.5, "5 eV": 1.6}, "plasmonic_quality_−ε1/ε2_at_633_nm": 1.1, "colour_CIELAB": {"L*": 92, "a*": 1, "b*": -1, "C*": 1}, "sunlight_absorbed_by_an_opaque_piece_percent": 19, "daylight_through_a_10_nm_film_percent": 13, "absorption_of_a_small_sphere_in_water_um2_per_um3": {"400 to 700 nm": 6.8, "700 to 1350 nm": 2.0}, "mean_interband_ε2_from_800_to_2500_nm": 79}, "ground_state": {"method": "r²SCAN", "program": "dft", "energy_above_hull_meV_per_atom": 0, "magnetic_order": "none"}, "notes_on_the_results": {"notes": ["With the transitions between bands, the lowest plasmon lies at 12.28 eV, where the mean ε₁ rises through zero and ε₂, with the free electrons' part, is 0.27.", "The mean ε₂ of the transitions between bands is already over 1 at 0.3 eV, the lowest energy that is looked at, so no onset is given. A clear window, in which it stays under 1 just above the plasmon, is looked for only where the plasmon lies under 5 eV.", "The absorption of a small sphere of it in water has no strong, clear peak between 0.5 and 5 eV, but rises to 104 μm² per μm³ by 5 eV. The sphere's plasmon needs ε₁ near −3.5 and a small ε₂."]}, "run_times": {"this_property": ["r²SCAN single point with independent-particle optics (24 atoms, 5×5×5 k-mesh, 242 bands, k·p interpolation between the k-points): 1.9 min on 4 vCPUs (AMD EPYC)."]}}